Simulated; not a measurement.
{"formula": "Rb2TeBr6", "space_group": "Fm-3m", "property": "relaxed structure and ground state", "method": {"name": "r²SCAN+D3", "program": "dft", "in_general": "The crystal is relaxed with density functional theory in a plane-wave PAW code, using r²SCAN+D3, with spin. That is r²SCAN, a meta-GGA functional, with the D3(BJ) correction for dispersion forces. DFT starts from a learned potential's guess (PET-MAD or PET-OMat) where that lies near the starting structure, and from the starting structure too where the guess goes far. A few collinear magnetic orders are tried wherever a moment survives, and the relaxation keeps the starting symmetry unless such an order lowers it. All this is at 0 K, for perfectly ordered crystals, without zero-point energy, spin–orbit coupling or a Hubbard U. D3 adds an attraction between pairs of atoms, whose strength goes by their elements and their numbers of neighbours. It is used with Becke–Johnson damping and without its three-body term. D4 has one, but its pair terms differ too, since they depend on charges and have other fitted numbers. In the binding between layers, chains or molecules, that difference outweighed the triples in about half of 38 crystals that we compared. For some elements the pairs' strength can change abruptly with the number of neighbours, which put steps of up to 75 meV per atom in the energies of their measured crystals as we scaled the cells. Such steps turned up with Cr, Mn, Fe, Co, Ni, Ge, Mo, Tc, Ru, Pd, In, Sn, W, Re, Tl and Pb, though seldom with some of them."}, "structure": {"cell": {"a": 10.741}, "sites": [["Rb", "8c", 0.25, 0.25, 0.25], ["Te", "4a", 0, 0, 0], ["Br", "24e", 0.252, 0, 0]], "relaxed_in": "r²SCAN+D3", "starting_structure": "a calculated one from the Materials Project", "before_relaxation": {"space_group": "Fm-3m", "cell": {"a": 11.128}, "sites": [["Rb", "8c", 0.25, 0.25, 0.25], ["Te", "4a", 0, 0, 0], ["Br", "24e", 0.2457, 0, 0]]}}, "values": {"volume_Å3_per_atom": 34.42, "density_g_per_cm3": 4.17, "formation_energy_eV_per_atom": -1.195, "band_gap_eV": 2.06, "least_direct_gap_eV": 2.37, "magnetic_order": "none"}, "notes_on_the_results": {"notes": ["Relaxed Rb₂TeBr₆: space group Fm-3m, 9 atoms in the primitive cell, 34.42 Å³ per atom, 4.17 g/cm³", "Neighbours: Rb has 12 Br at 3.80 Å [RbBr₁₂ cuboctahedron]. Te has 6 Br at 2.71 Å [TeBr₆ octahedron]. Br has 1 Te at 2.71 Å and 4 Rb at 3.80 Å.", "Formation energy: −1.195 eV per atom, from bcc Rb (space group Im-3m), trigonal Te (space group P3_121) and solid Br₂ (space group Cmce).", "Magnetism: no moments survive from a start with parallel spins.", "Band gap (r²SCAN+D3): 2.06 eV, indirect, from W to L. The least direct gap is 2.37 eV, at L."]}, "run_times": {"this_calculation": ["The learned potential PET-MAD, first guess at the structure, which DFT may not use (9 atoms): 13 s on 4 vCPUs (AMD EPYC).", "r²SCAN+D3 single point, 2 runs (9 atoms): 7 s (5×5×5 k-mesh) and 9 s (3×3×3 k-mesh, spin-polarised) on 4 vCPUs (Intel Xeon).", "r²SCAN+D3 relaxation (9 atoms, 3×3×3 k-mesh, 6 steps): 7 s on 4 vCPUs (Intel Xeon).", "r²SCAN+D3 single point with band energies, 2 runs (9 atoms, 3×3×3 k-mesh): 7 s (bands at 22 k-points) and 14 s (bands at 13 k-points) on 4 vCPUs (Intel Xeon).", "s-dftd3, D3 dispersion energies at several volumes (9 atoms): 1 s on 4 vCPUs (Intel Xeon).", "Together these used 3.9 vCPU-minutes."]}}